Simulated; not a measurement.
{"film": "NiSi2", "face": "NiSi₂(111)", "precursor": "Ni(CO)4", "co_reactants": ["SiH2Cl2"], "about": "A calculated cycle of thermal atomic layer deposition (ALD), in growth on one face of the film itself, so it says nothing of nucleation on another material. Its values are calculated, and use a measurement only where they say so. The precursor and the process may never have been tried, and volatility wasn't calculated. * marks an adsorbed species, (g) a gas and (s) a solid. Formulas show which atoms are joined, and no multiple bonds.", "caveat": "In rev-vdW-DF2's tests of this slab with Cl, CO and an adatom, a finer k-mesh than the energies' moved an energy of adsorption by up to 0.02 eV (2.5%), a wider cell (where the site was the same) by 0.009 eV (1.1%), and more held layers by 0.01 eV (1.2%), where the percentages are of those energies' mean size.", "series": ["Thermal ALD on NiSi₂(111) with SiH2Cl2, in which the metal's precursor changes", "Thermal ALD on NiSi₂(111) from Ni(CO)4, in which the co-reactant changes", "Thermal ALD from Ni(CO)4 and SiH2Cl2, in which the film or its face changes"], "conditions": "Ni(CO)4 at 10 Pa for 2 s, then SiH2Cl2 at 100 Pa for 10 s, each followed by 5 s in vacuum.", "method": {"slab": "The slab was cut from the crystal at rev-vdW-DF2's lattice (a = 5.437 Å), and is 10.9 Å thick, with its lowest 50% of atoms held and Si outermost. In rev-vdW-DF2 it had the lowest surface energy of 18 endings of 9 low-index faces that aren't polar, each in its smallest cell, at chemical potentials midway between those of the film's equilibria with its two neighbouring solids.", "dft": "Plane-wave PAW DFT in our DFT code. Each adsorbed fragment and each step was calculated alone on a slab about 11 to 14 Å wide. Learned potentials proposed poses and paths, and rev-vdW-DF2 gave the structures and the adsorbates' harmonic vibrations. r²SCAN+rVV10, optB88-vdW and RPBE are single points on those. optB88-vdW is close kin to rev-vdW-DF2, so their agreement shows little. RPBE has no dispersion, and can leave a molecule unbound on those structures, which acts as a false barrier to its landing, so its kinetics means little for bulky precursors.", "network": "The steps were listed by rule: the loss of each ligand, the scissions of small fragments, chosen transfers of H and of ligands, and the ways to volatile products. A step outside that list may be faster. A metal complex or silane that any of our cycles doses is taken only in the pose in which it lands, even where a step makes it on the face. Some have a form that is lower by 0.2 to about 2 eV, so such a step can be far too slow. No step here joins C* to C2*, which can matter. ", "rates": "Harmonic transition-state theory, on the adsorbates' own modes less a saddle's lowest, with those under 50 cm⁻¹ raised to that, and ideal gases with their full entropy. There's no tunnelling, and equivalent paths count once. Diffusion and a molecule's landing in its adsorbed state are assumed to have no barrier. An atom joins or leaves a solid, with no barrier, as a bare adatom. On a flat face a lone one usually lies well above the solid, so the last ligand may leave more easily at a real step or island. A metal atom can also do so with one of the face's O, as at a kink, and in a further run with one halogen. Either can give etching, which may or may not be real. Where DFT's layers of a compound film's own elements, or of Al or Zn, gather into islands, atoms also pass straight between those and the solids, which can speed etching as well as growth, though a step's values are a lone adatom's. Other atoms first have to leave theirs.", "simulation": "Our own mean-field rate equations, with 15 sites a nm² and nothing fitted to measurements, ran from the clean face for up to 100 cycles. Residues can go on building up for thousands, so even a growth that isn't marked as still changing may later fall, or stop. By-products never return, one with a metal, Si or B but no C or H leaves no faster than its vapour pressure in that functional allows (where it isn't also a reactant, and the calculated solids and 100 Pa of O2 can make it up; RPBE's is often many powers of ten above the others', and can give false etching), and the face keeps its structure. In a cycle, residues stay on top and block the face, and a solid that their chemical potentials favour is only noted. The precursor was also run by itself, on the steps that all its cycles on this face share, and once more with its metal's carbides, nitrides, oxides and phosphides free to grow and one atomic layer of the film within reach. Any carbon of its own can also become graphite, with no barrier, in a third such run, and in no other. In those three its own O, and its N except on a nitride, are crowded as its other fragments are. No other solid has a surface of its own, so the model can miss the growth of an oxide that ends a real window. The cycles ended sooner only where they repeated exactly, or were very slow to integrate. Any others are marked as still changing if their deposit varied by over 5% plus 0.005 atoms a nm² in the last 30, unless they swing. A swing's mean can depend on the time steps. The metal and each calculated compound of the film's two elements can grow, with no barrier to nucleation or to mixing, though a bare metal atom reaches a compound only through its pure solid, and one atomic layer of the earlier film can react in each cycle, or in the whole of a reactant's run by itself. Many windows rest on that depth. Si or B that nothing takes up stays adsorbed, so its dose limits itself by assumption. Bare foreign adatoms that are under 1e-20 a site name no solid, unless the face also holds islands of them, or bare carbon chains.", "crowding": "A fragment's binding weakens as in DFT's layers of it, or of one with the same two or more atoms other than H, and steeply beyond the densest, which a small cell can make too sharp for a large ligand. Any other, and NH3, is raised by the layer's spreading pressure times its van der Waals footprint, and if it's volatile by at most its binding. Any attraction in DFT's layers is left out, unless single atoms gather into islands. A gas with a calculated vapour pressure counts as volatile above 1e-4 Pa, a sharp switch that can itself start or stop the growth. Only this cycle's own layers lend their curves, so another cycle on this face may crowd the same fragment differently. A molecule that may lie on top of the layer takes almost no room, so one that evaporates slowly can pile up past a layer. A metal complex's saddle is raised as its reactants are, and any other by the mean of its two sides. There are no hydrogen bonds between unlike species, so NH3 and H2O are hindered too much. In 5678 of our rev-vdW-DF2 calculations of a fragment or a saddle in a layer of another, made after this rule was chosen, the mean rise was 0.52 eV, and 0.80 eV by this rule, whose mean error was 0.50 eV (77% of the rises' mean size). 40% of those layers were of O, CO, Cl or F, and 75% on pure metals. A full layer can jam, since a step's products need their whole size in it, which can give a false lack of growth. Growth can be very sensitive to those sizes: making one residue 7% smaller cut one cycle's a hundredfold, and giving fragments that differ only in H their own sizes, in place of one, moved some onsets by over 200 K, in several functionals alike. The model also assumes that H crowds only H, that bare metal atoms crowd only each other, that a co-reactant's own O, N, halogen, Si, B, Al or Zn species crowd only each other (but for O beside a halide or oxide precursor), and that all the rest crowd each other. In DFT's layers those groups do crowd each other. The assumption stands in for a real layer's defects and for reactions on top of it, so the groups' amounts can add up to more than a real face holds. One further run has a single group."}, "checks_against_measurements": ["This model missed our pass mark against published processes (70% of each outcome right, and temperatures within 50 K, better than guessing their median and 75% in order). So did an earlier version, whose cases guided its changes. It ran at its own doses, on flat faces, and is fitted to no case, but wasn't built blind to any. Growth counted, self-limited or not, at any temperature that the paper tried, unless one foreign solid stayed favoured. The figures are rev-vdW-DF2's. Its new cases are too few for a pass. Of 6 processes that grew the metal, it grew it in 3, but all of those are just old cases with one more dose. In 6 that grew an oxide or a nitride, it grew no metal, but nothing else either. For 7 precursors, its temperatures of decomposition were a mean 219 K from the published ones (42% of the absolute temperature; +162 K with its sign), or 120 K (23%; +40 K) if their carbon can become graphite, against 85 K for guessing their median. Many of the published ones are only upper bounds, and one is disputed. On the old cases, which are no test of the changes, it grew the metal in 19 of the 24 that did (RPBE in 4, and rev-vdW-DF2 in 2 if every adsorbate crowds every other), and wrongly in 3 of the 11 that didn't. It was off by 78 K (16%; +58 K) in 18 lowest reported temperatures of growth, against 47 K for guessing, and by 267 K (50%; +255 K) in 8 of decomposition, or 126 K (24%; +37 K) with graphite, against 86 K. Temperatures outside 50 to 650 °C count as those ends, and without graphite 9 of the 15 precursors didn't decompose below 650 °C. Most of the processes that grew the metal burn the ligands of Ru, Rh or Ir, and none confirms the model's growth from a chloride, or of a silicide or an aluminide.", "Against the tabulated enthalpies of 26 whole reactions of 12 precursors (halides, carbonyls and RuO₄), for each molecule of precursor, the mean absolute error was 1.57 eV (47% of the mean size) in rev-vdW-DF2, 1.59 (47%) in r²SCAN+rVV10, 1.94 (57%) in optB88-vdW and 1.76 (52%) in RPBE. Every one was too far uphill in every method, so the methods' spread doesn't show this error. VASP repeated three of them in all but RPBE, and was a further 0.05 to 0.36 eV uphill (2% to 13% of the error). In rev-vdW-DF2, 93 differences between them of over 0.3 eV (5.1 on average) were 15% off, and 95% had the right sign. So rev-vdW-DF2 missed our pass mark (0.5 eV and 15%). For 3 that burn two precursors' ligands, the mean absolute error was 5.53 eV (8.9% of the mean size) in rev-vdW-DF2, 4.46 (7.1%) in r²SCAN+rVV10, 5.67 (9.1%) in optB88-vdW and 4.88 (7.8%) in RPBE. So rev-vdW-DF2 missed our pass mark (the same).", "Against 15 barriers of small molecules on Ru, Rh, Ir and NiAl, derived from measurements (three are those of functionals that match molecular beams, one of them RPBE), the mean absolute error was 0.41 eV (46% of the mean size) in rev-vdW-DF2, 0.50 (55%) in r²SCAN+rVV10, 0.35 (39%) in optB88-vdW and 0.16 (18%) in RPBE. On average rev-vdW-DF2 put the 7 from the gas 0.56 eV (77%) too low, the 5 splittings on the surface 0.29 eV (31%) too low and the 3 recombinations 0.28 eV (22%) too high. In rev-vdW-DF2, 29 differences between them of over 0.2 eV (0.87 on average) were 58% off, and 86% had the right sign. So rev-vdW-DF2 missed our pass mark (0.2 eV and 25%, with differences under 50% off and 85% right in sign). RPBE met it. Trends between faces are barely tested. No measured case had a halogen, a precursor or a large ligand, or was on Mo or a silicide.", "Against 9 binding energies of H, O and small molecules on Ru, Rh and Ir, derived from measurements, the mean absolute error was 0.33 eV (29% of the mean size) in rev-vdW-DF2, 0.49 (43%) in r²SCAN+rVV10, 0.33 (29%) in optB88-vdW and 0.29 (25%) in RPBE. In rev-vdW-DF2, all of them were too strong. RPBE's error is mostly that of NH₃ and two alkanes, which it binds too weakly or not at all. In rev-vdW-DF2, 7 differences between them of over 0.2 eV (0.61 on average) were 25% off, and 100% had the right sign. So rev-vdW-DF2 missed our pass mark (0.2 eV and 25%, with differences under 50% off and 85% right in sign). Trends between faces are barely tested. No measured case had a halogen, a precursor or a large ligand, or was on Mo or a compound."], "this_network": {"fragments": 57, "steps": {"with a saddle": 79, "with no saddle on their lowest proposed path": 2, "with an estimated top": 1, "dropped, since a fragment of theirs falls apart by itself": 2}, "layers": 16}, "how_steps_are_given": "Each functional's list is the reaction energy and the barrier (electronic, in eV), and log10 of the rate constant per second at 200, 300 and 400 °C. All are for the bare face, and count from reactants that lie apart, so crowding changes them. A rate is the constant times each reactant's coverage, and a landing's is for one site at its dose's pressure. The bonds and the prefactor are rev-vdW-DF2's, and the prefactor goes with the electronic barrier at 300 °C. The lists of fastest steps rank only scissions, chosen transfers and desorption, and not additions or most other reverse steps, which may be faster.", "cycle": {"simulation": "rev-vdW-DF2's at 250 °C", "outcome": "unlimited growth, off the film's composition, with solid C favoured", "its last cycle's balance for each Ni atom, to two figures, without traces but with side reactions, which an endless supply of gas can make huge": "Ni(CO)4(g) → Ni(s) + 4 CO(g)", "route": "One closed route along that cycle's net flows, for one unit of Ni. Others run beside it, so its net reaction needn't be the balance. On balance this route takes up no SiH2Cl2.", "net": {"reaction": "Ni(CO)4(g) → Ni(s) + 4 CO(g)", "electronic energy, and free energy at 200, 300 and 400 °C with each gas at 1 bar, in eV": {"rev-vdW-DF2": [2.85, 0.69, 0.28, -0.12], "r²SCAN+rVV10": [2.96, 0.81, 0.4, 0.0], "optB88-vdW": [2.76, 0.6, 0.19, -0.21], "RPBE": [2.65, 0.5, 0.09, -0.31]}, "agreement": "The functionals agree on the sign at 300 °C, where they differ by up to 0.31 eV, or 129% of its mean size.", "by_other_methods": {"about": "Enthalpy at 298 K, partly from measurement. The gases and the solid's free atoms are in each method, in Gaussians, with rev-vdW-DF2's vibrations. The atoms condense by their elements' measured enthalpies of sublimation (CRC Handbook, 2000), and a compound forms from its elements in rev-vdW-DF2. It has no spin–orbit coupling, whose lowering of a heavy atom would put deposition further downhill. No rate or simulation uses it. Against the tabulated enthalpies of 12 reductions of gaseous halides and oxides by H₂, the mean absolute error was 0.46 eV (20% of the mean size) in ωB97M-V, 0.55 (23%) in ωB97M(2) and 0.35 (15%) in CCSD(T). So ωB97M-V missed our pass mark (0.5 eV and 15%). On the 26 reactions by which the slabs' methods were checked, the mean absolute error was 0.72 eV (21% of the mean size) in ωB97M-V, 0.85 (25%) in ωB97M(2) and 0.32 (9.4%) in CCSD(T). On the 3 that burn ligands, the mean absolute error was 1.68 eV (2.7% of the mean size) in ωB97M-V, 1.68 (2.7%) in ωB97M(2) and 0.32 (2.1%) in CCSD(T) (on the 1 that gave a value). No scored case had Rh or Ir. The double hybrid ωB97M(2) can break down on Ni and Co complexes: it gives 4.0 eV for Ni(CO)4 → Ni + 4 CO, over twice CCSD(T)'s 1.9. No scored case had Co.", "enthalpy_at_25_°C_eV": {"CCSD(T)": 1.86, "ωB97M-V": 0.74, "ωB97M(2)": 4.01}}}, "doses": [{"dose": "Ni(CO)4", "sum": "Ni(CO)4(g) → Ni(CO)* + 3 CO(g)", "steps": [{"step": "Ni(CO)4(g) → Ni(CO)4*", "rev-vdW-DF2": [-0.37, 0.0, 3.8, 3.6, 3.4], "r²SCAN+rVV10": [-0.43, 0.0, 3.8, 3.7, 3.7], "optB88-vdW": [-0.5, 0.0, 3.8, 3.7, 3.7], "RPBE": [0.2, 0.2, -2.0, -1.4, -0.9]}, {"step": "Ni(CO)4* → Ni(CO)3* + CO*", "rev-vdW-DF2": [-0.16, 0.44, 7.4, 8.1, 8.7], "r²SCAN+rVV10": [-0.22, 0.42, 7.6, 8.3, 8.8], "optB88-vdW": [-0.1, 0.51, 6.7, 7.5, 8.1], "RPBE": [0.28, 0.98, 1.6, 3.4, 4.6], "bonds_at_the_saddle": "Ni–C 2.29 Å", "log10_prefactor": 12.0}, {"step": "Ni(CO)3* → Ni(CO)2* + CO*", "rev-vdW-DF2": [0.33, 0.33, 9.5, 10.0, 10.3], "r²SCAN+rVV10": [0.37, 0.37, 8.7, 9.3, 9.8], "optB88-vdW": [0.31, 0.31, 9.7, 10.2, 10.5], "RPBE": [0.21, 0.24, 9.9, 10.3, 10.6], "bonds_at_the_saddle": "Ni–C 2.64 Å", "log10_prefactor": 12.9}, {"step": "Ni(CO)2* → Ni(CO)* + CO*", "rev-vdW-DF2": [0.45, 0.72, 4.9, 6.2, 7.1], "r²SCAN+rVV10": [0.37, 0.67, 5.4, 6.6, 7.4], "optB88-vdW": [0.51, 0.79, 4.1, 5.5, 6.5], "RPBE": [0.41, 0.74, 4.5, 5.9, 6.9], "bonds_at_the_saddle": "Ni–C 2.32 Å", "log10_prefactor": 12.5}, {"step": "CO* → CO(g)", "times": "3", "rev-vdW-DF2": [0.26, 0.26, 13.0, 13.1, 13.1], "r²SCAN+rVV10": [0.31, 0.31, 12.6, 13.0, 13.1], "optB88-vdW": [0.27, 0.27, 13.0, 13.1, 13.1], "RPBE": [-0.03, 0.0, 13.0, 13.1, 13.1], "log10_prefactor": 15.4}]}, {"dose": "SiH2Cl2", "sum": "Ni(CO)* → Ni(s) + CO(g)", "steps": [{"step": "Ni(CO)* → Ni* + CO*", "note": "Its lowest proposed path had no saddle. Any further barrier is the height of a pose on that path over the lowest one.", "rev-vdW-DF2": [1.27, 1.35, -1.1, 1.5, 3.3], "r²SCAN+rVV10": [1.35, 1.49, -2.6, 0.3, 2.3], "optB88-vdW": [1.24, 1.3, -0.6, 1.9, 3.6], "RPBE": [1.28, 1.38, -1.4, 1.2, 3.1], "log10_prefactor": 13.3}, {"step": "CO* → CO(g)", "values": "as above"}, {"step": "Ni* → Ni(s)", "reaction_energy_eV": {"rev-vdW-DF2": 0.28, "r²SCAN+rVV10": 0.28, "optB88-vdW": 0.23, "RPBE": 0.4}}]}]}, "competing_reactions": {"fastest_steps_of_each_reactant_and_ligand": {"Ni(CO)4*": [{"step": "Ni(CO)4* → Ni(CO)4(g)", "rev-vdW-DF2": [0.37, 0.37, 12.7, 13.1, 13.1], "r²SCAN+rVV10": [0.43, 0.43, 12.1, 12.7, 13.1], "optB88-vdW": [0.5, 0.5, 11.4, 12.1, 12.6], "RPBE": [-0.2, 0.0, 13.0, 13.1, 13.1], "log10_prefactor": 16.4}, {"step": "Ni(CO)4* → Ni(CO)3* + CO*", "values": "as above"}], "SiH2Cl2*": [{"step": "SiH2Cl2* → SiH2Cl2(g)", "rev-vdW-DF2": [0.36, 0.36, 12.5, 12.9, 13.1], "r²SCAN+rVV10": [0.37, 0.37, 12.3, 12.8, 13.1], "optB88-vdW": [0.45, 0.45, 11.5, 12.1, 12.5], "RPBE": [-0.19, 0.0, 13.0, 13.1, 13.1], "log10_prefactor": 16.1}, {"step": "SiH2Cl2* → SiHCl2* + H*", "rev-vdW-DF2": [-0.76, 0.5, 7.4, 8.2, 8.8], "r²SCAN+rVV10": [-0.96, 0.56, 6.8, 7.7, 8.4], "optB88-vdW": [-0.75, 0.54, 7.0, 7.8, 8.4], "RPBE": [-0.63, 0.59, 6.5, 7.5, 8.1], "bonds_at_the_saddle": "Si–H 1.65 Å", "log10_prefactor": 12.6}, {"step": "SiH2Cl2* → SiH2Cl* + Cl*", "rev-vdW-DF2": [-0.87, 0.58, 6.2, 7.2, 8.0], "r²SCAN+rVV10": [-1.01, 0.68, 5.2, 6.4, 7.2], "optB88-vdW": [-0.86, 0.6, 6.0, 7.1, 7.8], "RPBE": [-0.74, 0.85, 3.4, 4.9, 6.0], "bonds_at_the_saddle": "Cl–Si 2.25 Å", "log10_prefactor": 12.3}], "CO*": [{"step": "CO* → CO(g)", "values": "as above"}, {"step": "CO* → C* + O*", "rev-vdW-DF2": [0.62, 1.52, -4.0, -1.3, 0.7], "r²SCAN+rVV10": [0.91, 1.75, -6.4, -3.2, -1.0], "optB88-vdW": [0.46, 1.42, -3.0, -0.4, 1.4], "RPBE": [0.69, 1.74, -6.3, -3.1, -0.9], "bonds_at_the_saddle": "C–O 2.42 Å", "log10_prefactor": 12.1}]}, "the_precursor_alone": {"about": "One dose and purge of the precursor on the clean face at 400 °C, in rev-vdW-DF2's simulation.", "gases_given_off_less_taken_up_per_nm2": {"CO(g)": 8.9, "Ni(CO)4(g)": -2.2}, "left_on_each_nm2": {"Si*": 1.4}, "one_of_its_routes": "NiSi2(s) + Ni(CO)4(g) → 2 NiSi(s) + 4 CO(g)", "steps": [{"step": "Ni(CO)4(g) → Ni(CO)4*", "values": "as above"}, {"step": "Ni(CO)4* → Ni(CO)3* + CO*", "values": "as above"}, {"step": "Ni(CO)3* → Ni(CO)2* + CO*", "values": "as above"}, {"step": "Ni(CO)2* → Ni(CO)* + CO*", "values": "as above"}, {"step": "Ni(CO)* → Ni* + CO*", "values": "as above"}, {"step": "CO* → CO(g)", "times": "4", "values": "as above"}, {"step": "Ni* → Ni(s)", "values": "as above"}, {"step": "NiSi2(s) → NiSi(s) + Si*", "times": "2", "reaction_energy_eV": {"rev-vdW-DF2": 0.1, "r²SCAN+rVV10": 0.3, "optB88-vdW": -0.01, "RPBE": 0.04}}, {"step": "1/2 Ni(s) + Si* → 1/2 NiSi2(s)", "times": "2", "reaction_energy_eV": {"rev-vdW-DF2": -0.59, "r²SCAN+rVV10": -0.73, "optB88-vdW": -0.47, "RPBE": -0.49}}]}, "by_thermodynamics": {"about": "Each reactant's most favourable overall reaction by itself or with the film, whatever its rate, among the calculated solids and this network's gases, by rev-vdW-DF2's free energy at 300 °C.", "Ni(CO)4": {"reaction": "7 NiSi2(s) + Ni(CO)4(g) → 8 NiSi(s) + 2 SiO2(s) + 4 SiC(s)", "electronic energy, and free energy at 200, 300 and 400 °C with each gas at 1 bar, in eV": {"rev-vdW-DF2": [-14.94, -12.99, -12.59, -12.2], "r²SCAN+rVV10": [-15.84, -13.89, -13.49, -13.09], "optB88-vdW": [-15.77, -13.82, -13.42, -13.03], "RPBE": [-11.51, -9.56, -9.16, -8.76]}, "agreement": "The functionals agree on the sign at 300 °C, where they differ by up to 4.33 eV, or 36% of its mean size."}, "SiH2Cl2": {"reaction": "SiH2Cl2(g) → 1/2 Si(s) + 1/2 SiCl4(g) + H2(g)", "electronic energy, and free energy at 200, 300 and 400 °C with each gas at 1 bar, in eV": {"rev-vdW-DF2": [-0.11, -0.29, -0.31, -0.35], "r²SCAN+rVV10": [-0.09, -0.27, -0.3, -0.33], "optB88-vdW": [-0.08, -0.26, -0.29, -0.32], "RPBE": [0.05, -0.13, -0.16, -0.19]}, "agreement": "The functionals agree on the sign at 300 °C, where they differ by up to 0.15 eV, or 57% of its mean size."}}, "decomposition_in_the_gas": {"method": "Single points in Gaussian bases in our DFT code, on PBE0-D3(BJ) structures, for the single steps that a search with the learned potential OrbMol-v2 found likeliest. Saddles have transition-state theory's rates, and bonds that break without one a ceiling, from rejoining at every collision. The rates are for 10 Pa of the vapour in 100 Pa of N2, and are forward ones alone, so less is lost where the products rejoin. Surfaces, chains and routes of several steps aren't counted, and can be far faster. Against 5 measured rates of silanes' and aluminium alkyls' eliminations at high pressure, the rates were off by a mean factor of 18.1 in ωB97M-V, 19.8 in PBE0-D3(BJ) and 86.0 in r²SCAN-D4. As free-energy barriers, in ωB97M-V, 8 differences between them of over 0.2 eV (0.68 on average) were 29% off, and 100% had the right sign. So ωB97M-V missed our pass mark (tenfold, with differences under 50% off and 85% right in sign). No transition metal's rate was checked, nor the slowing at low pressure. These rates aren't in the simulation.", "Ni(CO)4": {"fastest_at_400_°C": "Ni(CO)4 → Ni(CO)3 + CO", "doubts": ["Some of these results are doubtful; see the notes after them."], "log10 of a ceiling on the calculated channels' forward rate per second at 200, 300 and 400 °C": {"ωB97M-V": [4.4, 5.4, 6.0], "PBE0-D3(BJ)": [3.4, 4.7, 5.5], "r²SCAN-D4": [1.8, 3.6, 4.7], "ωB97M(2)": [0.3, 2.5, 3.9], "CCSD(T)": [2.6, 4.2, 5.1]}, "notes_on_the_results": {"doubts": ["ωB97M-V's energy of Ni(CO)4 → Ni(CO)3 + CO is 29 kJ/mol below CCSD(T)'s 131 (both electronic), so the main value is unsure."]}}, "SiH2Cl2": {"fastest_at_400_°C": "SiH2Cl2 → SiHCl + HCl", "log10 of the calculated channels' forward rate per second at 200, 300 and 400 °C": {"ωB97M-V": [-18.9, -13.3, -9.4], "PBE0-D3(BJ)": [-17.4, -12.1, -8.4], "r²SCAN-D4": [-18.2, -12.7, -8.9], "ωB97M(2)": [-19.7, -14.0, -10.0], "CCSD(T)": [-19.3, -13.6, -9.7]}}}}, "simulated_growth": {"about": "Simulated every 25 °C. Growth is the metal's atoms a nm² in the last cycle, and counts from 0.15. It's unlimited, as in chemical vapour deposition, if it's over 30 or if a dose of the precursor by itself still deposits over a quarter as much after 200 to 1,900 s of it, on the shared steps, which lack any traps or routes that this cycle's add. That deposit may then still be changing, by tenfold or more. What one reactant deposits otherwise is named at about that share, and etching is a net loss of the metal. Such rates assume an endless supply of gas. Self-limited growth needn't be saturated, since the cycle may clear the residues that stop a reactant by itself. A window is where growth is self-limited, the metal's share of the deposit is within 9 at.% of the film's, the precursor doesn't go on depositing with its residues, and no foreign solid is named. One is named only if it's favoured at the end of every dose (in unlimited growth, of the precursor's), among the elements and the incomplete set of compounds, nearly all binary, that were calculated. The face also has to hold over one atom a nm² of each of its foreign elements, even if only in whole ligands, so a solid may be favoured within a window too. Of several, the one that gains most for each of its atoms is named, though another may be more stable. All four functionals put every checked deposition from a halide, a carbonyl or RuO4 too far uphill, by about half of its enthalpy's mean size, so a lack of growth, or etching, may be false even where they agree.", "doubt": "Any metal from the precursor by itself grows at this compound face's rates, though it would soon cover the face, so such growth may be false. The precursor's carbon has no sink in the model's main runs, so any that stays shuts the face, and limits the growth by assumption. A lack of deposition by the precursor alone, or a window's upper end, is therefore no sign that it's stable. In the other limit, if its carbon can also become graphite with no barrier, which may be too easy, the precursor alone first goes on depositing at 275 °C in rev-vdW-DF2. Only bare C atoms and chains become graphite, so any other fragments can jam the face, and delay that by over 100 K. Near or below the simulated amounts of Ni* and Cl*, DFT's layers rebuild the face or react, so their saturation is unsure, and a real face may go on reacting.", "rev-vdW-DF2": {"outcomes": {"50 to 150 °C": "no growth of NiSi2, with solid SiO2 favoured", "175 to 200 °C": "no growth of NiSi2", "225 °C": "no growth of NiSi2, with solid C favoured", "250 °C": "unlimited growth, off the film's composition, with solid C favoured", "275 to 375 °C": "unlimited growth, off the film's composition", "400 to 650 °C": "unlimited growth"}, "°C": [100, 150, 200, 250, 300, 350, 400], "Ni in a cycle": [0, 0.073, 0.016, 0.23, 0.69, 1.8, 2.2], "Si in a cycle": [0, 0, 0, 0, 0, 1.0, 4.4], "Ni from the precursor alone, with no sink for its carbon": [0, 0, 0.03, 0.12, 0.6, 1.2, 2.0], "Ni from the precursor alone, if its residues can form solids, and its carbon graphite, with no barrier": [0, 0, 0.03, 0.12, 0.6, 1.2, 2.0], "still_changing_in_the_last_cycle": "200 °C", "earlier_cycles_that_did_grow_where_the_last_doesn't,_if_ten_or_more": {"175 °C": 46, "200 °C": 22, "225 °C": 23}, "C left in broken ligands by its first dose": [0, 0, 0, 0, 0, 0, 0], "at_225_°C_where_the_cycles_give_no_growth": {"left_on_each_nm2": {"Ni*": 16, "Cl*": 7.8, "Ni(CO)*": 2.6}, "most_limiting_step": "Ni(CO)4* → Ni(CO)3* + CO*, in the dose and purge of Ni(CO)4. Its barrier on the bare face is 0.44 eV. Made ten times faster both ways, it raises the growth a few cycles later from 0.081 to 0.19, the most of 5 tried that pile up no residue. Over the last 20 of 200 more cycles the mean growth is 0.19 with that haste, and 0.08 without."}}, "r²SCAN+rVV10": {"outcomes": {"50 to 200 °C": "no growth of NiSi2, with solid SiO2 favoured", "225 °C": "no growth of NiSi2", "250 to 275 °C": "unlimited growth, off the film's composition", "300 to 350 °C": "unlimited growth, off the film's composition, with solid C favoured", "375 to 550 °C": "unlimited growth, off the film's composition", "575 to 650 °C": "unlimited growth"}, "°C": [100, 150, 200, 250, 300, 350, 400], "Ni in a cycle": [0, 0, 0.0081, 0.17, 1.0, 2.0, 4.6], "Si in a cycle": [0, 0.0086, 0, 0, 0, 0, 0.019], "Ni from the precursor alone, with no sink for its carbon": [0, 0, 0.018, 0.082, 0.62, 2.0, 4.6], "Ni from the precursor alone, if its residues can form solids, and its carbon graphite, with no barrier": [0, 0, 0.018, 0.082, 0.62, 2.0, 4.6], "still_changing_in_the_last_cycle": "175 to 225 °C", "earlier_cycles_that_did_grow_where_the_last_doesn't,_if_ten_or_more": {"200 °C": 62, "225 °C": 22}, "C left in broken ligands by its first dose": [0, 0, 0, 0, 0, 0, 0], "at_225_°C_where_the_cycles_give_no_growth": {"left_on_each_nm2": {"Ni*": 16, "Cl*": 7.4, "Ni(CO)*": 5.0, "H*": 0.24}, "most_limiting_step": "CO* → CO(g), in the dose and purge of Ni(CO)4. Its barrier on the bare face is 0.31 eV. Made ten times faster both ways, it raises the growth a few cycles later from 0.049 to 0.14, the most of 5 tried that pile up no residue. Over the last 20 of 200 more cycles the mean growth is 0.12 with that haste, and 0.05 without."}}, "optB88-vdW": {"outcomes": {"50 to 125 °C": "no growth of NiSi2, with solid SiO2 favoured", "150 to 200 °C": "no growth of NiSi2", "225 to 275 °C": "unlimited growth, off the film's composition, with solid C favoured", "300 to 425 °C": "unlimited growth, off the film's composition", "450 to 650 °C": "unlimited growth"}, "°C": [100, 150, 200, 250, 300, 350, 400], "Ni in a cycle": [0, 0.013, 0.13, 0.86, 1.7, 3.8, 5.8], "Si in a cycle": [0.0091, 0, 0, 0, 0, 0.016, 3.6], "Ni from the precursor alone, with no sink for its carbon": [0, 0.0057, 0.063, 0.55, 1.7, 3.8, 5.4], "Ni from the precursor alone, if its residues can form solids, and its carbon graphite, with no barrier": [0, 0.0057, 0.063, 0.55, 1.7, 3.8, 5.4], "earlier_cycles_that_did_grow_where_the_last_doesn't,_if_ten_or_more": {"150 °C": 45, "175 °C": 17, "200 °C": 21}, "C left in broken ligands by its first dose": [0, 0, 0, 0, 0, 0, 0], "at_200_°C_where_the_cycles_give_no_growth": {"left_on_each_nm2": {"Ni*": 16, "Cl*": 7.7, "Ni(CO)*": 3.3, "NiCl*": 0.077}, "most_limiting_step": "CO* → CO(g), in the dose and purge of Ni(CO)4. Its barrier on the bare face is 0.27 eV. Made ten times faster both ways, it raises the growth a few cycles later from 0.13 to 0.3, the most of 5 tried that pile up no residue. Over the last 20 of 200 more cycles the mean growth is 0.29 with that haste, and 0.13 without."}}, "RPBE": {"outcomes": {"50 to 650 °C": "no growth of NiSi2"}, "°C": [100, 150, 200, 250, 300, 350, 400], "Ni in a cycle": [0, 0, 0, 0, 0, 0, 0], "Si in a cycle": [0, 0, 0, 0, 0, 0, 0], "Ni from the precursor alone, with no sink for its carbon": [0, 0, 0, 0, 0, 0, 0], "Ni from the precursor alone, if its residues can form solids, and its carbon graphite, with no barrier": [0, 0, 0, 0, 0, 0, 0], "C left in broken ligands by its first dose": [0, 0, 0, 0, 0, 0, 0], "at_400_°C_where_the_cycles_give_no_growth": {"left_on_each_nm2": {"Si*": 1.5}, "most_limiting_step": "Ni(CO)4* → Ni(CO)3* + CO*, in the dose and purge of Ni(CO)4. Its barrier on the bare face is 0.98 eV. Made ten times faster both ways, it raises the growth a few cycles later from 1.2e-08 to 1.1e-07, the most of 17 tried that pile up no residue. Over the last 20 of 200 more cycles the mean growth is 1.1e-07 with that haste, and 1.2e-08 without."}}, "rev-vdW-DF2, if every adsorbate crowds every other": {"50 to 650 °C": "no growth of NiSi2"}, "rev-vdW-DF2, if a metal atom can join or leave the film with one halogen, as at a kink": {"50 to 150 °C": "no growth of NiSi2, with solid SiO2 favoured", "175 to 200 °C": "no growth of NiSi2", "225 °C": "no growth of NiSi2, with solid C favoured", "250 °C": "unlimited growth, off the film's composition, with solid C favoured", "275 to 375 °C": "unlimited growth, off the film's composition", "400 to 650 °C": "unlimited growth"}}, "one_simulated_cycle": {"about": "Cycle 100 of rev-vdW-DF2's simulation at 250 °C, on each nm². Only the largest amounts are given.", "doses": [{"dose": "Ni(CO)4", "gases_given_off_less_taken_up": {"CO(g)": 0.54, "Ni(CO)4(g)": -0.23}, "left_after_its_purge": {"Ni*": 16, "Cl*": 7.8, "Ni(CO)*": 1.9}, "change_in_solids": {"Ni(s)": -0.14}}, {"dose": "SiH2Cl2", "gases_given_off_less_taken_up": {"CO(g)": 0.37}, "left_after_its_purge": {"Ni*": 16, "Cl*": 7.8, "Ni(CO)*": 1.5}, "change_in_solids": {"Ni(s)": 0.37}}]}, "simulated_window_up_to_400_°C": {"rev-vdW-DF2": "none", "r²SCAN+rVV10": "none", "optB88-vdW": "none", "RPBE": "none", "agreement": "No functional has one.", "rev-vdW-DF2, if every adsorbate crowds every other": "none", "rev-vdW-DF2, if a metal atom can join or leave the film with one halogen, as at a kink": "none"}}